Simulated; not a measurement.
{"step": "BH2OC(CH3)(CHC(CH3)(O))* → acac* + BH2*", "abbreviations": {"acac": "acetylacetonate, C5H7O2"}, "face": "Ir(100)", "about": "Part of a network of reactions for the thermal atomic layer deposition of Ir on itself. The slab was cut from the crystal at rev-vdW-DF2's lattice (a = 3.859 Å), and is 7.7 Å thick, with its lowest 60% of atoms held. In rev-vdW-DF2 its surface energy is 22% above that of the lowest face that was tried, (111). In rev-vdW-DF2's tests of this slab with Cl, CO and an adatom, a finer k-mesh than the energies' moved an energy of adsorption by up to 0.009 eV (0.5%), a wider cell (where the site was the same) by 0.02 eV (0.9%), and more held layers by 0.06 eV (3.3%), where the percentages are of those energies' mean size. This face is as it was cut. A real clean Ir(100) takes on a denser, nearly hexagonal top layer, which many adsorbates undo, and which wasn't calculated.", "method": "Plane-wave PAW DFT in our DFT code. rev-vdW-DF2 made the structures and vibrations, from starts that learned potentials proposed, and r²SCAN+rVV10, optB88-vdW and RPBE are single points on those structures. optB88-vdW is close kin to rev-vdW-DF2, so their agreement shows little, and RPBE has no dispersion, so it binds large fragments too weakly. A star marks what is adsorbed. Each fragment is alone in its cell on a clean face, where a film that grows is crowded and rough. Energies are electronic, with no zero-point energy unless they say so. The slab is Ir80, with its lowest 48 atoms held, in a cell of 1.19 nm² by 25 Å, with a dipole correction. Its k-mesh is 2×2 shifted for structures and 3×3 shifted for energies, which are extrapolated from a Gaussian smearing of 0.2 eV. Each energy had a search for lower electronic states. rev-vdW-DF2's also tested for a magnet, and the other methods have spin only where it found one. Wavenumbers are with the slab held still, so by the reduced mass the stretch of a bond to one of its atoms is too low, by up to about half where that atom is much the lighter. Reactants and products are each at their lowest found, and apart, from runs that aren't among those timed here. Free molecules and solids were relaxed in rev-vdW-DF2 too, in cells and meshes of their own, and each method has one cutoff for them and the slab. Atoms count as bonded within 1.22 times the sum of their covalent radii plus 0.1 Å, and hollows of different stacking aren't told apart.", "search": "The learned potential PET-MAD began 18 scans and 40 guesses with the bonds half made, and refined the lowest, which it also tried at 24 other places. Another learned potential climbed from 32 copies of the lowest tops. A second search began from a low pose of BH2OC(CH3)(CHC(CH3)(O))* that DFT had relaxed. DFT tried 1 of the lowest paths, and a lower one may exist. Moves between sites and conformers are taken to be faster than the step. One calculator jumped between all these structures, which is the likely cause of any warning on its trajectory's energy.", "known_errors": ["Against 15 barriers of small molecules on Ru, Rh, Ir and NiAl, derived from measurements (three are those of functionals that match molecular beams, one of them RPBE), the mean absolute error was 0.41 eV (46% of the mean size) in rev-vdW-DF2, 0.50 (55%) in r²SCAN+rVV10, 0.35 (39%) in optB88-vdW and 0.16 (18%) in RPBE. On average rev-vdW-DF2 put the 7 from the gas 0.56 eV (77%) too low, the 5 splittings on the surface 0.29 eV (31%) too low and the 3 recombinations 0.28 eV (22%) too high. In rev-vdW-DF2, 29 differences between them of over 0.2 eV (0.87 on average) were 58% off, and 86% had the right sign. So rev-vdW-DF2 missed our pass mark (0.2 eV and 25%, with differences under 50% off and 85% right in sign). RPBE met it. Trends between faces are barely tested. No measured case had a halogen, a precursor or a large ligand, or was on Mo or a silicide.", "A random 162 steps were searched again on PET-MAD alone, about three times as hard and from another seed. In rev-vdW-DF2 its top was over 0.1 eV lower (about 14% of a typical barrier) in 24, and that much higher in 11. Only 10 of the lower ones were converged saddles that lead to the products, and those were at most 0.5 eV lower.", "As a test of the program alone, VASP made r²SCAN+rVV10 single points on the same structures for 1099 steps of smaller fragments without spin. Its barriers differed from our DFT code's by a mean 0.004 eV (0.6% of their mean size), and by at most 0.03."], "outcome": "The top is a saddle that was converged on DFT's forces, with a negative curvature along its mode. DFT relaxations from its two sides gave the structures before and after it. Those could stop at 0.05 eV/Å, so either may be a shelf and no true minimum.", "top_above_the_reactants_eV": {"rev-vdW-DF2": 1.35, "r²SCAN+rVV10": 1.4, "optB88-vdW": 1.38, "RPBE": 1.19, "range": "0.21 eV, 16% of their mean size (0.05 eV without RPBE)"}, "top_above_the_free_molecule_eV": {"rev-vdW-DF2": -0.98, "r²SCAN+rVV10": -1.53, "optB88-vdW": -0.79, "RPBE": 0.85, "range": "2.38 eV, 229% of their mean size (0.74 eV without RPBE)", "signs": "differ, but only by RPBE's"}, "rates": {"about": "By transition-state theory, at kT/h over the highest in free energy of the top and the two sides, with no tunnelling, diffusion or count of equivalent paths. Where two fragments meet, a constant is per site, and is to be multiplied by both coverages. The adsorbate's atoms vibrate harmonically on a rigid slab, with imaginary modes and those under 50 cm⁻¹ raised to that, which understates the entropy of what is loosely bound.", "°C": [200, 300, 400], "forward": {"rev-vdW-DF2_zero_point_change_to_the_top_eV": -0.08, "rev-vdW-DF2_prefactor_over_the_top_at_300_°C_per_s": "2.2e+13", "log10_rate_constant_per_s": {"rev-vdW-DF2": [-0.2, 2.2, 3.9], "r²SCAN+rVV10": [-0.7, 1.8, 3.5], "optB88-vdW": [-0.5, 2.0, 3.7], "RPBE": [1.5, 3.6, 5.1], "range": [2.2, 1.8, 1.6], "range_without_RPBE": [0.5, 0.4, 0.4]}}, "from_the_gas": {"about": "Of an ideal gas that is trapped at every collision, and then either leaves or takes this step, on 15 sites a nm².", "collisions_per_site_and_s_at_10_Pa": [7600.0, 6900.0, 6400.0], "log10_chance_per_collision": {"rev-vdW-DF2": [0.0, 0.0, 0.0], "r²SCAN+rVV10": [0.0, 0.0, 0.0], "optB88-vdW": [0.0, 0.0, 0.0], "RPBE": [-13.3, -12.0, -11.0], "range": [13.3, 12.0, 11.0], "range_without_RPBE": [0.0, 0.0, 0.0]}}}, "in_rev-vdW-DF2": {"apart": {"BH2OC(CH3)(CHC(CH3)(O))*": "B to 2 Ir; H to 1 Ir; O to 1 Ir (×2); C to 1 Ir (×2); C to 2 Ir", "acac*": "C to 1 Ir (×2); O to 1 Ir (×2); C to 2 Ir"}, "along_the_path": {"before": {"eV_against_the_top_on_the_structures_mesh": -0.45, "parting_B1–O4_Å": 1.47, "bonded": "B to 3 Ir; H to 1 Ir (×2); C to 1 Ir (×2); O to 2 Ir"}, "top": {"eV_against_the_top_on_the_structures_mesh": 0.0, "parting_B1–O4_Å": 2.09, "bonded": "B to 3 Ir; H to 1 Ir (×2); C to 1 Ir (×2); O to 2 Ir"}, "after": {"eV_against_the_top_on_the_structures_mesh": -1.66, "parting_B1–O4_Å": 4.9, "bonded": "B to 5 Ir; H to 1 Ir (×2); C to 1 Ir (×2); O to 2 Ir"}}, "at_the_top": {"bonds_to_the_slab_Å": {"B1–Ir(s)": [2.03, 2.28, 2.34], "H2–Ir(s)": [1.78], "H3–Ir(s)": [1.86], "C10–Ir(s)": [2.19], "C12–Ir(s)": [2.22], "O17–Ir(s)": [2.14, 2.25]}, "own_bonds_Å": {"B1–H2": 1.38, "B1–H3": 1.34, "O4–C5": 1.26, "C5–C6": 1.5, "C5–C10": 1.47, "C10–C12": 1.46, "C12–C13": 1.5, "C12–O17": 1.4}, "bader_charge_e": -0.35, "bader_charges_e": {"B1": 0.89, "O4": -1.08, "C5": 0.86, "C6": 0.0, "C10": -0.14, "C12": 0.42, "C13": 0.03, "O17": -0.94}, "work_function_eV": {"clean": 5.81, "with_it": 4.82}, "d_band_centre_of_the_bonded_atoms_when_clean_eV": -2.02, "largest_move_of_a_slab_atom_Å": 0.19, "wavenumbers_cm-1": "308i 75 87 121 131 157 173 202 210 259 281 312 333 363 454 509 521 544 548 560 565 628 748 830 859 896 950 983 991 997 1080 1086 1240 1281 1334 1349 1351 1388 1409 1416 1419 1489 1615 1683 2899 2922 2938 2948 2994 3057 3060", "structure_Å": "B1 0.00 0.00 1.33; H2 -1.28 -0.33 1.73; H3 0.35 1.21 1.77; O4 0.87 -1.00 2.94; C5 1.13 -2.24 2.91; C6 2.32 -2.73 3.67; H7 2.00 -3.41 4.48; H8 2.98 -3.29 2.99; H9 2.86 -1.88 4.10; C10 0.25 -3.12 2.13; H11 -0.71 -2.61 1.97; C12 0.11 -4.57 2.02; C13 0.77 -5.56 2.93; H14 0.29 -5.51 3.92; H15 0.64 -6.59 2.55; H16 1.84 -5.37 3.03; O17 -1.20 -4.93 1.67; Ir(s) -1.68 -0.93 0.10; Ir(s) 1.04 1.71 0.12; Ir(s) 1.09 -0.99 -0.07; Ir(s) 1.07 -3.73 0.19; Ir(s) -1.66 -6.45 0.07; Ir(s) -1.76 -3.68 0.02"}}, "notes": ["BH2* has no energy, as it relaxed to B* + 2 H*.", "Past the top further bonds part, to give acac* + B* + 2 H*, so the path doesn't end at the equation's products, and any backward rate follows only from detailed balance.", "No barrier was sought between the gas and its adsorbed state."], "doubts": ["Some of these results are doubtful; see the notes after them."], "notes_on_the_results": {"doubts": ["BH2OC(CH3)(CHC(CH3)(O))* is 1.14 eV higher in rev-vdW-DF2 in the lowest pose found with no bond past the usual limit."]}, "run_times": ["a search for a fragment's poses with the learned potential PET-MAD (97 atoms): 1,140 s on 16 vCPUs (AMD EPYC).", "a search for a step's saddles with the learned potential PET-MAD, 2 runs (97 atoms): 2,633 to 2,970 s each on 16 vCPUs (Intel Xeon).", "rev-vdW-DF2 search for a saddle and its ends in our DFT code, with the learned potential PET-MAD choosing the steps (97 atoms): 1,059 s on 16 vCPUs (Intel Xeon).", "rev-vdW-DF2 relaxation of a slab in our DFT code (80 atoms): 58 s on 16 vCPUs (Intel Xeon).", "rev-vdW-DF2 single point on a slab in our DFT code, with a search for lower electronic states, 3 runs (80 to 97 atoms): 29 to 641 s each on 16 vCPUs (AMD EPYC).", "r²SCAN+rVV10 single point on a slab in our DFT code, with a search for lower electronic states, 2 runs (80 to 97 atoms): 186 to 193 s each on 16 vCPUs (AMD EPYC).", "optB88-vdW single point on a slab in our DFT code, with a search for lower electronic states, 2 runs (80 to 97 atoms): 49 to 71 s each on 16 vCPUs (AMD EPYC).", "RPBE single point on a slab in our DFT code, with a search for lower electronic states, 2 runs (80 to 97 atoms): 56 to 256 s each on 16 vCPUs (AMD EPYC, Intel Xeon).", "searches for saddles and their ends with a learned potential, and not DFT (97 atoms): 21 s on one shared H100.", "rev-vdW-DF2 force constants of an adsorbate by finite differences in our DFT code, 3 runs (97 atoms): 673 to 1,660 s each on 16 vCPUs (AMD EPYC, Intel Xeon)."]}